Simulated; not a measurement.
{"formula": "In3AlSb4", "space_group": "I-42m", "property": "surface energy and band edges", "of": {"face": "(1 0 1)", "terminations": ["In, with Sb at 0.80 Å beneath it as cut", "Sb, with In at 0.63 Å beneath it as cut"]}, "method": {"name": "r²SCAN+rVV10 on a slab, with HSE06 for the band edges that are marked so", "program": "dft", "known_error": "In our tests on ten faces, ionisation energies were on average 0.4 eV off in HSE06 and 0.8 in r²SCAN, and up to 1.1 and 1.7 too low (MgO), and seven faces' affinities 0.3 and 0.4 eV off on average, and up to 0.9 and 1.2; the surface energy is untested."}, "notes": ["The band edges given are the crystal's own.", "The surface stress is rough: in our test on one face of a metal, it went from 0.8 to 1.9 N/m with the mesh and the thickness.", "The cut breaks 8.7 In–Sb (2.81 to 2.83 Å) bonds per nm², for the two new faces together.", "The slab's two sides differ, so its energy and stress are their means, and any pair of numbers is in the order of the terminations.", "The slab is bare and stoichiometric. A learned potential (PET-OMat) chose its cut and starting positions, from which r²SCAN+rVV10 relaxed it, with its middle held. A reconstruction may have been missed.", "The remaining notes are on the crystal's structure and ground state.", "Without spin–orbit coupling, a narrow gap in r²SCAN+rVV10 of a compound of Sb, Te, Hg or Tl can be too wide as well as too narrow.", "With spin–orbit coupling a gap in r²SCAN+rVV10 is usually too narrow, so it needn't be nearer the real one than the gap without."], "caution": "Some of these results are doubtful; see the notes after them.", "structure": {"cell": {"a": 6.425, "c": 12.845}, "sites": [["In", "2a", 0, 0, 0], ["In", "4d", 0, 0.5, 0.25], ["Al", "2b", 0, 0, 0.5], ["Sb", "8i", 0.2395, 0.2395, 0.3792]], "relaxed_in": "r²SCAN+rVV10", "starting_structure": "a guess, made by putting other elements into another crystal's structure, and relaxing or resizing it with learned potentials", "slab": {"atoms": 32, "thickness_A": 23.0, "surface_cell": {"a": 6.42, "b": 7.87, "gamma": 114.1}}}, "values": {"mean_surface_energy_J_per_m2": 0.83, "ionisation_energy_eV": [4.82, 4.68], "electron_affinity_eV": [4.23, 4.09], "ionisation_energy_hse06_eV": [4.95, 4.69], "electron_affinity_hse06_eV": [4.12, 3.86], "work_function_eV": [4.77, 4.63], "mean_tensile_surface_stress_averaged_over_directions_N_per_m": 1.6, "outer_atoms_move_out_from_slab_middle_A": [{"In": -0.83}, {"Sb": -0.12}]}, "ground_state": {"method": "r²SCAN+rVV10", "program": "dft", "energy_above_hull_meV_per_atom": 1, "magnetic_order": "none"}, "notes_on_the_results": {"notes": ["Relaxing moves In atoms by up to 1.5 Å, so the values are of a face that has rearranged, and may no longer end as it was cut.", "The slab has no gap, because its faces have states of their own or charge passes between them. Moments or a larger reconstruction could open a gap and lower the energy.", "HSE06 was run on a mesh that is coarse for a slab with no gap, so its band edges are less sure.", "The values leave out spin–orbit coupling, which takes the crystal's gap from 0.59 to 0.37 eV, and can move both band edges.", "Another cut of this face gives 0.72 J/m², as the mean of its two sides.", "Another cut of this face gives 0.78 J/m²."]}, "run_times": {"this_property": ["The learned potential PET-OMat, first guess at the structure, which DFT may not use (8 atoms): 9 s on 4 vCPUs (AMD EPYC).", "The learned potential PET-OMat, screening and relaxations of candidate slabs, 4 runs (at most 128 atoms): from 50 s (1 face) to 6.5 min (13 faces) on 16 vCPUs (AMD EPYC), summing to 9.5 min.", "r²SCAN+rVV10 single point, 20 runs: from 16 s (24 atoms, 9 k-points, cell with vacuum) to 5.1 min (64 atoms, 36 k-points, cell with vacuum) on 16 vCPUs (AMD EPYC), summing to 24 min.", "r²SCAN+rVV10 single point, 6 runs: from 15 s (16 atoms, 9 k-points, cell with vacuum) to 42 s (16 atoms, 60 k-points) on 4 vCPUs (AMD EPYC), summing to 2.5 min.", "r²SCAN+rVV10 relaxation in a fixed cell, 11 runs (cell with vacuum): from 17 s (16 atoms, 16 k-points, 4 steps) to 2.8 min (64 atoms, 8 k-points, 7 steps) on 16 vCPUs (AMD EPYC), summing to 15 min.", "r²SCAN+rVV10 single point with band energies, 4 runs (cell with vacuum): from 29 s (24 atoms, 25 k-points, bands at 16 k-points) to 3.6 min (64 atoms, 10 k-points, bands at 17 k-points) on 16 vCPUs (AMD EPYC), summing to 8.1 min.", "r²SCAN+rVV10 single point with band energies (8 atoms, 75 k-points, bands at 1 k-point): 9 s on 4 vCPUs (AMD EPYC).", "HSE06 single point with band energies (8 atoms, 75 k-points, bands at 1 k-point): 34 s on 16 vCPUs (AMD EPYC).", "HSE06 single point, 3 runs (cell with vacuum): from 3.0 min (16 atoms, 9 k-points) to 17 min (24 atoms, 12 k-points) on 16 vCPUs (AMD EPYC), summing to 30 min.", "HSE06 single point, 2 runs (48 atoms, 6 k-points, cell with vacuum): 43 min to 2.6 h each on 32 vCPUs (AMD EPYC).", "Together these used 128 vCPU-hours.", "These runs were for 5 cuts of its faces together."]}}